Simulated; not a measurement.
{"material": "amorphous SiO₂/largely crystalline HfO₂ with an oxide layer of 75% Ga and 25% Al", "family": "dipole layers between amorphous silica and largely crystalline hafnia", "design": {"dopant": "Al", "codopant": "Ga", "share": 75}, "added_cations_1e14_per_cm2": {"Al": 1.81, "Ga": 5.44}, "method": "Learned potentials made this structure. NEP89 quenched the two films, and PET-MAD relaxed them, and then, with every mass set to 25 u, melted the middle of the stack at 5000 K, held it at 3200 K for 4.5 ps, cooled it to 1400 K in 9 ps and then to 100 K, and relaxed it. r²SCAN at 500 eV (PAW, Γ point, dipole correction) then relaxed it for up to 12 steps, towards 0.12 eV/Å. Atoms tagged 0 stayed where the potentials put them, and those tagged 2 moved as one body. The undoped stacks' and crystalline oxides' values were calculated beforehand in the DFT code, with the same PAW files. A threshold shift is the vacuum step of a blank, which is the same stack with a layer of HfO₂, less this stack's.", "check_against_measurements": "This method missed its check: for six elements, differences between mean shifts were 0.32 V off, where 0.25 was allowed and predicting no change gives 0.44. That supports a large change's direction, and not its size. The other quantities are unchecked. Measured with Al alone, in other stacks: +40 mV for each 10¹⁴/cm² (Suarez-Segovia et al., IEEE Electron Device Letters), and +0.12 V for 0.56 nm of its oxide (Zheng et al., IEEE Transactions on Electron Devices, 2022). No measured shift was compared for Ga.", "limits": "There is no silicon channel, gate metal or fixed charge, and the layer was put at the interface by hand. The potentials have no explicit long-range electrostatics. PET-MAD's energies favour large dipoles more than r²SCAN's do, so it probably exaggerates differences between layers. The slab's free faces can set its gap. The melt's height is fixed by an assumed volume for each oxide, which the added thickness mostly repeats.", "note": "This is one small glass. Its step scatters from glass to glass by 0.6 to 1.2 V, depending on the layer, so only the mean of many is a prediction. A state's shares are as the DFT code divides it among the atoms, and another division would give other shares.", "zero_of_the_shifts": "The blank only adds HfO₂ to HfO₂, which should shift nothing, yet its vacuum step lies 0.26 ± 0.05 V from that of the stack with no layer, for an unknown cause. So the zero of these shifts is unsure by about that much, and those from the blank were mostly more negative than the measured ones.", "threshold_shift_of_all_cells_V": {"mean": 0.098, "standard_error": 0.073, "cells": 128, "mean_from_the_stack_with_no_layer": 0.363}, "r2SCAN": {"vacuum_step_hafnia_less_silica_eV": -1.976, "slab_gap_eV": 4.058, "highest_filled_state_shares": {"O": 0.95, "Si": 0.03, "Hf": 0.0, "Ga": 0.01, "Al": 0.0}, "lowest_empty_state_shares": {"O": 0.4, "Si": 0.0, "Hf": 0.59, "Ga": 0.01, "Al": 0.0}, "threshold_shift_V": 0.921, "largest_force_left_eV_per_angstrom": 0.089, "dopants": {"Al": {"effective_coordination_number": 3.84, "oxygen_bond_angstrom": 1.75, "share_of_its_oxygens_on_Si": 0.62, "share_of_its_oxygens_on_Hf": 0.5}, "Ga": {"effective_coordination_number": 4.32, "oxygen_bond_angstrom": 1.879, "share_of_its_oxygens_on_Si": 0.35, "share_of_its_oxygens_on_Hf": 0.55}}, "Si_O_Si_bridges": 43, "oxygens_on_one_Si": 10, "O_O_bonds": 0}, "structure_from_the_learned_potentials": {"cell_angstrom": [10.5, 10.5, 29.0], "elements": "O Si O O O Si Si Si Si O O Si O O Si O O Si O O O Si O O O O O Si Si Si O O O O O Si O Si O Si O O O Si Si O O O Si Si O O Si O Si O O O O O O Si O O Si O O O O O O Si Hf O O Hf O Hf O Hf O O Hf O Hf O O O O O Hf Hf Hf O O Hf O O O Hf O Hf O Hf O O O O Hf Hf Hf Hf O Hf O O O Hf O O O O O Hf O Hf O O O O Hf O O O O Hf O O O O O Hf O O O O O Ga Al O O O O Ga O Ga O O Ga O Ga O Al Ga", "tags": "00010110100001111010110111100011010001011100000110011110100001100101011122221121112222111111222122112222111122111222211221212211111221112122221111111111111111111111", "positions_angstrom": [[9.705, 2.914, 5.501], [5.353, 4.503, 6.912], [2.316, 9.972, 6.026], [6.173, 3.653, 10.829], [0.91, 6.389, 7.841], [9.491, 6.017, 12.162], [6.892, 9.902, 11.023], [0.956, 6.766, 6.242], [1.509, 7.546, 11.972], [6.154, 0.969, 8.107], [7.594, 1.298, 5.939], [10.492, 2.656, 8.651], [0.578, 3.699, 7.556], [7.615, 8.579, 10.411], [5.106, 2.512, 11.289], [1.676, 7.305, 10.332], [2.495, 10.319, 10.266], [9.18, 1.547, 6.277], [5.582, 9.998, 10.09], [6.654, 5.392, 6.532], [1.664, 2.934, 11.728], [2.725, 10.08, 11.84], [1.204, 1.643, 9.029], [2.904, 0.909, 12.776], [5.685, 6.713, 13.308], [5.786, 1.314, 12.087], [0.032, 7.171, 12.553], [7.882, 5.614, 7.538], [3.874, 9.891, 6.562], [2.011, 6.292, 9.027], [8.349, 5.66, 13.369], [6.299, 6.251, 10.122], [5.508, 2.968, 6.395], [2.733, 6.871, 12.798], [10.183, 0.298, 5.928], [0.75, 9.684, 6.491], [4.953, 0.424, 5.86], [7.665, 7.111, 9.851], [9.308, 1.839, 7.876], [2.711, 2.561, 12.901], [10.436, 10.399, 10.489], [4.077, 3.227, 12.322], [0.666, 5.363, 5.419], [6.073, 1.426, 6.542], [3.725, 6.947, 6.724], [9.153, 5.271, 6.693], [5.13, 4.514, 8.533], [1.817, 4.866, 9.861], [0.834, 4.019, 10.903], [10.303, 4.247, 6.234], [4.221, 5.457, 6.267], [10.124, 3.396, 10.007], [1.12, 0.092, 9.44], [9.826, 1.637, 12.525], [6.301, 4.699, 9.634], [3.804, 10.355, 8.126], [8.014, 0.549, 10.899], [2.442, 7.147, 5.788], [4.506, 8.368, 6.487], [0.769, 9.697, 8.124], [0.193, 8.203, 6.025], [6.994, 6.541, 14.19], [6.657, 9.535, 12.646], [7.91, 7.113, 8.188], [4.909, 0.551, 9.076], [1.548, 9.132, 12.351], [7.689, 4.542, 8.759], [4.435, 1.865, 9.925], [3.37, 6.848, 8.321], [4.131, 9.318, 12.125], [8.796, 6.336, 10.744], [9.435, 0.313, 11.677], [0.927, 6.549, 23.142], [0.918, 2.546, 21.574], [0.926, 5.072, 21.759], [4.424, 1.295, 23.155], [9.733, 3.592, 19.386], [2.43, 10.027, 18.18], [2.676, 5.398, 23.575], [0.958, 2.26, 19.38], [2.629, 3.651, 19.924], [5.686, 0.389, 17.202], [6.174, 3.958, 22.048], [6.176, 0.146, 23.581], [0.923, 1.291, 23.154], [7.922, 10.325, 21.76], [4.059, 8.89, 17.726], [2.887, 1.118, 19.417], [2.638, 8.893, 19.92], [1.525, 3.262, 17.561], [6.12, 4.898, 18.116], [4.528, 2.263, 19.524], [7.925, 6.547, 23.145], [4.421, 7.795, 21.567], [0.924, 10.327, 21.753], [9.808, 5.023, 17.884], [2.673, 2.588, 23.529], [7.92, 2.548, 21.569], [0.801, 8.777, 17.956], [9.66, 10.125, 18.418], [6.177, 7.838, 23.522], [7.924, 1.296, 23.153], [4.426, 10.323, 21.766], [2.674, 3.956, 22.053], [8.124, 0.869, 17.788], [4.443, 3.5, 17.966], [2.859, 0.621, 16.465], [6.884, 5.396, 15.348], [6.174, 9.21, 22.05], [9.674, 9.212, 22.039], [7.032, 1.557, 16.018], [2.8, 4.853, 18.268], [6.23, 1.146, 19.654], [4.425, 6.542, 23.15], [2.668, 7.84, 23.52], [9.667, 2.592, 23.531], [7.92, 7.798, 21.56], [0.967, 7.42, 19.475], [2.759, 6.36, 19.704], [9.676, 5.403, 23.573], [4.424, 5.071, 21.759], [6.109, 6.4, 19.577], [9.675, 7.843, 23.51], [4.395, 7.587, 19.315], [4.421, 2.544, 21.57], [2.673, 9.209, 22.045], [4.409, 6.04, 17.762], [7.953, 8.845, 18.093], [7.945, 5.848, 17.98], [6.056, 8.9, 19.884], [7.93, 7.366, 19.468], [9.676, 0.148, 23.57], [6.175, 5.396, 23.573], [9.705, 8.884, 19.983], [5.403, 1.107, 14.879], [7.924, 2.302, 19.331], [2.67, 0.146, 23.574], [9.732, 6.383, 19.599], [7.924, 5.075, 21.757], [0.927, 7.797, 21.556], [6.172, 2.589, 23.524], [9.673, 3.96, 22.054], [6.257, 3.73, 19.875], [1.09, 5.952, 17.894], [9.601, 1.131, 19.827], [8.075, 2.814, 14.718], [4.542, 9.156, 14.573], [4.435, 10.27, 15.998], [8.013, 9.359, 13.824], [9.686, 4.731, 15.987], [7.715, 7.884, 14.646], [8.124, 0.237, 14.944], [0.073, 1.444, 15.636], [5.168, 0.083, 13.299], [0.781, 0.784, 18.064], [6.566, 10.085, 18.558], [7.245, 3.19, 17.511], [2.382, 2.902, 14.431], [1.709, 2.093, 15.941], [9.313, 9.624, 12.753], [4.227, 7.785, 13.272], [10.47, 4.753, 12.055], [8.366, 4.51, 14.935], [9.459, 1.54, 14.271]]}, "structure_after_r2SCAN": {"cell_angstrom": [10.5, 10.5, 29.0], "elements": "O Si O O O Si Si Si Si O O Si O O Si O O Si O O O Si O O O O O Si Si Si O O O O O Si O Si O Si O O O Si Si O O O Si Si O O Si O Si O O O O O O Si O O Si O O O O O O Si Hf O O Hf O Hf O Hf O O Hf O Hf O O O O O Hf Hf Hf O O Hf O O O Hf O Hf O Hf O O O O Hf Hf Hf Hf O Hf O O O Hf O O O O O Hf O Hf O O O O Hf O O O O Hf O O O O O Hf O O O O O Ga Al O O O O Ga O Ga O O Ga O Ga O Al Ga", "tags": "00010110100001111010110111100011010001011100000110011110100001100101011122221121112222111111222122112222111122111222211221212211111221112122221111111111111111111111", "positions_angstrom": [[9.705, 2.914, 5.501], [5.353, 4.503, 6.912], [2.316, 9.972, 6.026], [6.201, 3.644, 10.814], [0.91, 6.389, 7.841], [9.522, 6.018, 12.117], [6.927, 9.881, 10.946], [0.956, 6.766, 6.242], [1.511, 7.544, 11.964], [6.154, 0.969, 8.107], [7.594, 1.298, 5.939], [10.492, 2.656, 8.651], [0.578, 3.699, 7.556], [7.67, 8.574, 10.362], [5.136, 2.506, 11.26], [1.658, 7.302, 10.331], [2.495, 10.309, 10.246], [9.18, 1.547, 6.277], [5.59, 9.977, 10.062], [6.654, 5.392, 6.532], [1.682, 2.907, 11.629], [2.723, 10.064, 11.81], [1.204, 1.643, 9.029], [2.929, 0.902, 12.721], [5.673, 6.65, 13.278], [5.83, 1.312, 12.043], [0.034, 7.175, 12.556], [7.882, 5.614, 7.538], [3.874, 9.891, 6.562], [2.011, 6.292, 9.027], [8.337, 5.673, 13.291], [6.333, 6.243, 10.149], [5.508, 2.968, 6.395], [2.735, 6.862, 12.783], [10.183, 0.298, 5.928], [0.75, 9.684, 6.491], [4.953, 0.424, 5.86], [7.693, 7.096, 9.832], [9.308, 1.839, 7.876], [2.721, 2.552, 12.8], [10.44, 10.34, 10.444], [4.1, 3.224, 12.28], [0.666, 5.363, 5.419], [6.073, 1.426, 6.542], [3.725, 6.947, 6.724], [9.153, 5.271, 6.693], [5.13, 4.514, 8.533], [1.826, 4.867, 9.847], [0.838, 4.021, 10.868], [10.303, 4.247, 6.234], [4.221, 5.457, 6.267], [10.11, 3.414, 9.992], [1.128, 0.088, 9.419], [9.878, 1.636, 12.405], [6.306, 4.699, 9.628], [3.804, 10.355, 8.126], [8.027, 0.547, 10.836], [2.442, 7.147, 5.788], [4.506, 8.368, 6.487], [0.769, 9.697, 8.124], [0.193, 8.203, 6.025], [7.001, 6.527, 14.128], [6.678, 9.49, 12.554], [7.91, 7.113, 8.188], [4.909, 0.551, 9.076], [1.553, 9.129, 12.353], [7.689, 4.542, 8.759], [4.428, 1.857, 9.921], [3.37, 6.848, 8.321], [4.124, 9.284, 12.059], [8.855, 6.331, 10.695], [9.447, 0.302, 11.603], [1.129, 6.588, 22.738], [1.12, 2.586, 21.17], [1.128, 5.111, 21.354], [4.627, 1.334, 22.75], [9.927, 3.682, 19.136], [2.577, 10.101, 17.871], [2.878, 5.437, 23.17], [1.164, 2.326, 19.058], [2.829, 3.72, 19.524], [5.568, 0.75, 17.222], [6.376, 3.997, 21.644], [6.379, 0.185, 23.176], [1.125, 1.33, 22.75], [8.125, 10.364, 21.356], [4.252, 8.984, 17.36], [3.077, 1.194, 19.08], [2.832, 8.92, 19.536], [1.592, 3.346, 17.253], [6.319, 5.009, 17.652], [4.793, 2.265, 19.065], [8.127, 6.586, 22.74], [4.623, 7.834, 21.162], [1.127, 10.366, 21.348], [10.047, 5.052, 17.573], [2.875, 2.627, 23.124], [8.122, 2.587, 21.164], [0.974, 8.85, 17.571], [9.817, 10.21, 17.994], [6.379, 7.877, 23.118], [8.126, 1.335, 22.748], [4.628, 10.362, 21.361], [2.877, 3.995, 21.648], [8.178, 0.917, 17.476], [4.636, 3.58, 17.551], [2.915, 0.616, 16.119], [6.934, 5.366, 15.304], [6.376, 9.249, 21.646], [9.876, 9.251, 21.634], [7.055, 1.654, 15.813], [2.999, 4.916, 17.878], [6.503, 1.212, 19.489], [4.627, 6.582, 22.745], [2.87, 7.88, 23.115], [9.869, 2.631, 23.126], [8.122, 7.837, 21.155], [1.164, 7.477, 19.066], [2.964, 6.406, 19.305], [9.878, 5.442, 23.168], [4.626, 5.11, 21.355], [6.306, 6.475, 19.14], [9.877, 7.882, 23.105], [4.594, 7.632, 18.918], [4.623, 2.583, 21.165], [2.875, 9.248, 21.64], [4.586, 6.134, 17.352], [8.078, 8.934, 17.703], [8.188, 5.906, 17.637], [6.231, 8.956, 19.506], [8.136, 7.44, 19.058], [9.878, 0.187, 23.166], [6.377, 5.435, 23.168], [9.877, 8.955, 19.558], [5.451, 1.075, 14.734], [8.114, 2.395, 19.01], [2.872, 0.185, 23.169], [9.948, 6.451, 19.233], [8.126, 5.114, 21.353], [1.129, 7.836, 21.151], [6.374, 2.628, 23.119], [9.875, 3.999, 21.649], [6.434, 3.798, 19.468], [1.291, 6.027, 17.496], [9.764, 1.186, 19.421], [8.088, 2.82, 14.472], [4.661, 9.117, 14.477], [4.559, 10.295, 15.867], [8.006, 9.342, 13.75], [9.827, 4.684, 15.695], [7.713, 7.871, 14.588], [8.107, 0.241, 14.827], [0.057, 1.364, 15.508], [5.184, 0.033, 13.174], [0.975, 0.849, 17.764], [6.729, 10.226, 18.275], [7.444, 3.27, 17.173], [2.34, 2.95, 14.296], [1.704, 2.057, 15.747], [9.324, 9.641, 12.712], [4.242, 7.764, 13.224], [10.502, 4.754, 12.044], [8.422, 4.489, 14.774], [9.461, 1.494, 14.128]]}, "run_times": ["melt and quench of 2 cells with the learned potential PET-MAD, 64 runs (164 atoms): 2,758 to 4,999 s each on 4 vCPUs (AMD EPYC, Intel Xeon).", "r²SCAN relaxation, 128 runs (164 atoms): 114 to 558 s each on 16 vCPUs (AMD EPYC, Intel Xeon).", "HSE06 single point, 4 runs (164 atoms): 427 to 525 s each on 16 vCPUs (AMD EPYC)."]}